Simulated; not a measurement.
{"material": "Fd-3m LiGa(111) on P6₃/mcm Y₅Ge₃(0001)", "family": "joints between two conductors", "design": {"substrate": "Y5Ge3", "film": "LiGa", "fit": 1}, "method": "One abrupt interface between two stoichiometric slabs in vacuum, at 0 K, with the film strained to the substrate. Indices are on the axes of each space group's standard setting. Each crystal was relaxed beforehand in r²SCAN+rVV10 in VASP. The learned potential PET-MAD ranked its faces and endings, and with D3 chose the arrangement, and but for magnetic metals and some other magnets set the film's thinning and inner displacements and each slab's far face, which DFT holds as they are. r²SCAN+rVV10 in our DFT code (PAW, 480 eV, dipole correction) relaxed up to 6 Å on each side of the interface, and the same atoms of each slab alone, for up to three pairs of endings. The values are those of the pair with the highest work of separation less the cost of its two cuts, which is the potential's less what the bare slabs gain in DFT.", "check_against_measurements": {"summary": "The works were compared with published values for 30 pairs. The 6 pairs of solid elements, whose values rest on estimated surface energies, were 0.27 J/m² off (root mean square), but the 24 of a metal on a carbide, nitride or boride, mostly measured as liquid drops and then raised by 28% (the median by which the solid metals' calculated surface energies exceed their liquids' measured surface tensions), were 1.3 J/m² too high on average, and their differences hardly beat predicting none (1.15 against 1.26 J/m²). The work functions of 41 faces, nearly all of elements, were 0.31 eV off, and 0.11 eV too low on average. Works between other compounds, and the distance, are unchecked. About a fifth of the library was added after this comparison: most of its magnets, ordered alloys and semimetals, every crystal of over 24 atoms, and those with Pr, Nd or a noble gas.", "properties": {"work of separation": {"bar": "missed, with an error in a change of 1.18 J/m², against a bar of 0.45 and 1.44 for predicting no change", "least_change_taken_as_resolved": "1.45 J/m²"}, "contact potential": {"bar": "missed, with an error in a change of 0.41 eV, against a bar of 0.30 and 0.82 for predicting no change", "least_change_taken_as_resolved": "0.45 eV"}}}, "warnings": ["Nothing tests how far the two crystals would react in time, or whether this interface could be grown. Other faces, endings or oxygen contents can give very different values."], "caution": "Some of these results are doubtful; see the notes after them.", "substrate": {"formula": "Y5Ge3", "space_group": "P6_3/mcm", "lattice_lengths_A": [8.473, 8.473, 6.415], "face": "(0001)", "cells_in_the_ending": 1, "outer_planes_before_relaxing": "Y₂, Y₃Ge₃ at 1.6 Å", "on_the_relaxed_bare_face": "each element's outermost atom lies at a depth of 0.0 Å for Y and 1.4 Å for Ge", "bare_work_function_eV": 2.44}, "film": {"formula": "LiGa", "space_group": "Fd-3m", "lattice_lengths_A": [6.139, 6.139, 6.139], "face": "(111)", "cells_in_the_ending": 1, "outer_planes_before_relaxing": "Li, Ga at 0.9 Å, Ga at 1.8 Å, Li at 2.7 Å", "on_the_relaxed_bare_face": "each element's outermost atom lies at a depth of 0.0 Å for Li and 1.2 Å for Ga", "note": "The lattice lengths are the unstrained crystal's, and the bare levels the strained film's.", "bare_work_function_eV": 2.96}, "fit": "4 cells of LiGa(111) on 1 of Y₅Ge₃(0001), with [1-10] along [11-20], in 62.2 Å² and 96 atoms; the film is strained by −2.4% and −2.4% in the plane and +0.6% along its normal", "values": {"work_of_separation_J_per_m2": 1.73, "shortest_distance_across_A": 2.68, "contact_potential_eV": 0.52}, "standard_errors": {}, "definitions": {"work_of_separation_J_per_m2": "The energy to part the interface into two relaxed slabs, with the film still strained.", "shortest_distance_across_A": "The shortest distance between an atom of the substrate and one of the film.", "contact_potential_eV": "The film's work function less the substrate's, on the bare faces that join."}, "search": ["the learned potential PET-MAD, with D3's dispersion, relaxed 32 placings of 3 pairs of endings, and has a work of separation of 1.78 J/m² for this one", "Y₅Ge₃ ends, before relaxing and in one cell of its face, in Y₂, Y₃Ge₃ at 1.6 Å", "LiGa ends, before relaxing and in one cell of its face, in Li, Ga at 0.9 Å, Ga at 1.8 Å, Li at 2.7 Å"], "other_endings": ["in the same DFT with Y₅Ge₃ ending in Y, Y₃Ge₃ at 1.6 Å (the cut goes through a plane of Y₂, and leaves it partly filled, with Y), which ranks 0.29 J/m² behind: contact potential +0.55 eV and work of separation 1.49 J/m², with a bare work function of 2.42 eV for Y₅Ge₃ and Li–Ge nearest across (its joined cell's furthest atom, of Li, moved 1.56 Å; less sure, for a rearranged joined cell)", "in the same DFT with Y₅Ge₃ ending in Y₃Ge₃, Y₂ at 1.6 Å, which ranks 0.49 J/m² behind: contact potential −0.73 eV and work of separation 1.25 J/m², with a bare work function of 3.69 eV for Y₅Ge₃ and Li–Ge nearest across (its joined cell's furthest atom, of Li, moved 2.61 Å; less sure, for a rearranged joined cell)"], "bonding": "shortest distance across 2.68 Å (Li–Ge, the film's atom first); contacts within 1.17 times their covalent radii and 0.7 Å of both atoms' shortest: Li–Ge 4.8 per nm² at 2.68–2.81 Å, Ga–Y 14.5 per nm² at 2.93–3.60 Å, Li–Y 19.3 per nm² at 2.98–3.52 Å", "structure": {"cell_A": [[8.473, 0.0, 0.0], [-4.237, 7.338, 0.0], [0.0, 0.0, 40.32]], "symbols": "Y Y Y Ge Ge Ge Y Y Y Y Y Ge Ge Ge Y Y Y Y Y Ge Ge Ge Y Y Y Y Y Ge Ge Ge Y Y Li Ga Ga Li Li Ga Ga Li Li Ga Ga Li Li Ga Ga Li Li Ga Ga Li Li Ga Ga Li Li Ga Ga Li Li Ga Ga Li Li Ga Ga Li Li Ga Ga Li Li Ga Ga Li Li Ga Ga Li Li Ga Ga Li Li Ga Ga Li Li Ga Ga Li Li Ga Ga Li", "substrate_atoms": 32, "positions_from_the_learned_potential_A": [[5.39, 5.35, 7.2], [1.94, 7.34, 7.21], [1.15, 1.99, 7.2], [6.88, 2.75, 7.33], [-1.06, 7.34, 7.33], [2.64, 4.58, 7.33], [-0.0, 4.89, 8.59], [4.23, 2.45, 8.59], [-1.04, 1.81, 10.29], [2.08, 0.0, 10.29], [3.19, 5.53, 10.29], [-2.57, 4.46, 10.27], [5.15, 0.0, 10.28], [1.67, 2.88, 10.27], [4.24, 2.45, 11.88], [-0.0, 4.89, 11.88], [-3.19, 5.55, 13.47], [2.19, 7.33, 13.43], [1.03, 1.77, 13.42], [-1.66, 2.89, 13.49], [-0.89, 7.33, 13.52], [2.58, 4.45, 13.5], [0.03, 4.9, 15.17], [4.2, 2.44, 15.12], [-1.05, 1.84, 16.4], [2.05, 0.0, 16.55], [3.21, 5.53, 16.52], [-2.56, 4.45, 16.68], [0.91, 7.33, 16.71], [1.69, 2.9, 16.77], [4.41, 2.34, 18.46], [0.07, 4.98, 18.72], [4.53, 4.66, 33.12], [4.53, 2.21, 32.04], [-1.83, 3.43, 31.31], [4.53, 4.66, 30.35], [4.52, 2.21, 29.4], [-1.83, 3.44, 28.49], [4.53, 4.66, 27.62], [4.53, 2.21, 26.72], [-1.83, 3.44, 25.83], [4.53, 4.66, 24.94], [4.52, 2.23, 24.08], [-1.82, 3.42, 23.08], [4.52, 4.71, 22.08], [4.49, 2.25, 21.45], [-1.78, 3.25, 20.36], [6.65, 0.1, 19.08], [0.29, 4.66, 33.12], [0.29, 2.21, 32.04], [2.41, 3.43, 31.31], [0.29, 4.66, 30.35], [0.29, 2.21, 29.4], [2.41, 3.44, 28.49], [0.29, 4.66, 27.62], [0.29, 2.21, 26.72], [2.41, 3.44, 25.83], [0.29, 4.66, 24.94], [0.3, 2.23, 24.09], [2.41, 3.46, 23.1], [0.31, 4.67, 22.14], [0.33, 2.21, 21.49], [2.38, 3.49, 20.38], [2.39, 0.71, 19.89], [6.64, 0.99, 33.12], [2.41, 5.88, 32.04], [-3.95, 7.1, 31.31], [6.64, 0.99, 30.35], [2.41, 5.88, 29.4], [-3.95, 7.1, 28.49], [6.65, 0.99, 27.62], [2.41, 5.88, 26.72], [-3.95, 7.11, 25.83], [6.65, 0.99, 24.94], [2.4, 5.87, 24.06], [-3.98, 7.1, 23.22], [6.65, 0.98, 22.11], [2.39, 5.88, 21.31], [-3.98, 7.13, 20.62], [5.29, 5.29, 19.11], [2.41, 0.99, 33.12], [-1.83, 5.88, 32.04], [0.29, 7.1, 31.31], [2.41, 0.99, 30.35], [-1.83, 5.88, 29.4], [0.29, 7.1, 28.49], [2.41, 0.99, 27.62], [-1.83, 5.88, 26.72], [0.29, 7.11, 25.83], [2.41, 0.99, 24.94], [-1.82, 5.85, 24.03], [0.32, 7.1, 23.2], [2.41, 0.93, 22.37], [-1.79, 5.84, 21.32], [0.32, 7.2, 20.58], [0.54, 1.92, 18.98]], "relaxed_positions_A": [[5.39, 5.35, 7.2], [1.94, 7.34, 7.21], [1.15, 1.99, 7.2], [6.88, 2.75, 7.33], [-1.06, 7.34, 7.33], [2.64, 4.58, 7.33], [-0.0, 4.89, 8.59], [4.23, 2.45, 8.59], [-1.04, 1.81, 10.29], [2.08, 0.0, 10.29], [3.19, 5.53, 10.29], [-2.57, 4.46, 10.27], [5.15, 0.0, 10.28], [1.67, 2.88, 10.27], [4.24, 2.45, 11.88], [0.0, 4.89, 11.88], [-3.2, 5.54, 13.46], [2.17, 7.33, 13.42], [1.05, 1.81, 13.41], [-1.66, 2.88, 13.49], [-0.9, 7.32, 13.5], [2.58, 4.46, 13.5], [0.02, 4.92, 15.15], [4.2, 2.41, 15.1], [-1.05, 1.86, 16.36], [2.06, -0.0, 16.54], [3.19, 5.48, 16.48], [-2.57, 4.45, 16.7], [0.94, 7.33, 16.72], [1.67, 2.87, 16.77], [4.41, 2.36, 18.41], [0.08, 4.97, 18.7], [4.53, 4.67, 33.18], [4.53, 2.22, 32.1], [-1.82, 3.44, 31.38], [4.53, 4.67, 30.42], [4.53, 2.22, 29.47], [-1.82, 3.45, 28.55], [4.53, 4.67, 27.68], [4.53, 2.22, 26.79], [-1.82, 3.45, 25.9], [4.53, 4.67, 25.0], [4.55, 2.23, 24.13], [-1.81, 3.42, 23.12], [4.53, 4.69, 22.13], [4.48, 2.24, 21.43], [-1.77, 3.25, 20.4], [6.66, 0.13, 19.09], [0.29, 4.67, 33.18], [0.29, 2.22, 32.1], [2.41, 3.44, 31.38], [0.29, 4.67, 30.42], [0.29, 2.22, 29.47], [2.41, 3.45, 28.55], [0.29, 4.67, 27.68], [0.29, 2.22, 26.79], [2.41, 3.45, 25.9], [0.29, 4.67, 25.0], [0.32, 2.22, 24.15], [2.43, 3.47, 23.15], [0.31, 4.69, 22.2], [0.32, 2.24, 21.51], [2.41, 3.48, 20.41], [2.4, 0.74, 19.89], [6.65, 1.0, 33.18], [2.41, 5.89, 32.1], [-3.94, 7.11, 31.38], [6.65, 1.0, 30.42], [2.41, 5.89, 29.47], [-3.94, 7.11, 28.55], [6.65, 1.0, 27.68], [2.41, 5.89, 26.79], [-3.94, 7.12, 25.9], [6.65, 1.0, 25.0], [2.42, 5.87, 24.13], [-3.97, 7.1, 23.29], [6.64, 0.97, 22.16], [2.39, 5.88, 21.3], [-3.98, 7.15, 20.67], [5.23, 5.32, 19.14], [2.41, 1.0, 33.18], [-1.82, 5.89, 32.1], [0.29, 7.11, 31.38], [2.41, 1.0, 30.42], [-1.83, 5.89, 29.47], [0.29, 7.11, 28.55], [2.41, 1.0, 27.68], [-1.82, 5.89, 26.79], [0.29, 7.12, 25.9], [2.41, 1.0, 25.0], [-1.8, 5.85, 24.1], [0.33, 7.11, 23.26], [2.42, 0.94, 22.43], [-1.81, 5.85, 21.33], [0.3, 7.16, 20.63], [0.49, 1.92, 18.98]], "largest_force_eV_per_A": 0.017}, "notes_on_the_results": {"warnings": ["The joined cell has rearranged, moving an atom of Li in LiGa by 2.8 Å, and another search could end elsewhere."]}, "run_times": ["structure search with the learned potential PET-MAD and D3 (96 atoms): 258 s on 16 vCPUs (AMD EPYC).", "r²SCAN+rVV10 relaxation of a slab in our DFT code, 7 runs (32 to 96 atoms): 29 to 197 s each on 16 vCPUs (AMD EPYC, Intel Xeon).", "r²SCAN+rVV10 single point of a slab in our DFT code, 7 runs (32 to 96 atoms): 24 to 141 s each on 16 vCPUs (AMD EPYC, Intel Xeon)."]}